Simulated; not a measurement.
{"formula": "Bi(BF4)3", "space_group": "P6_3/m", "property": "point defect", "of": {"defect": "Mg on Bi's site"}, "method": {"name": "r²SCAN supercell at one k-point, searched from several starting structures in PBEsol, corrected for its size, and set against HSE06's band edges", "program": "VASP 6.6.1, with our DFT code for the band edges and the permittivity, and pydefect 0.10.1 for the correction", "known_error": "Twenty-four acceptors' levels were 0.26 eV from measured ones on average, and mostly too deep; formation energies were 0.5 eV off for Schottky and Frenkel pairs, nearly all in halides, and a like calculation of neutral oxygen vacancies was 0.8 eV off."}, "notes": ["Charges from +1 to −1 were calculated, in a supercell of 96 atoms whose images lie 10.6 Å apart. There, at one mean-value k-point, away from Γ, VASP relaxed eight defect structures with PBEsol, and then, with r²SCAN, the best at each charge that the defect held. A relaxation stops, often at its first step in the second functional, once it is predicted to gain under 4 meV more in the first or 8 meV in the second, and that gain is counted. One that runs out of steps may have up to 50 meV left. The size correction (after Kumagai and Oba) uses a static permittivity of 7.1 to 12.9 by axis.", "The band edges are HSE06's, by our DFT code, 8.0 eV apart. Aligned by the mean electrostatic potential, HSE06's valence-band top lies 0.99 eV below r²SCAN's, and its conduction-band bottom 0.28 eV above r²SCAN's, whose gap is 6.68 eV with the supercell's settings. These values leave out spin–orbit coupling, which narrows the ground state's gap by 1.62 eV. Unless it is said below, a deep level stays put while those edges move, so its depth changes by that edge's shift.", "Only the nearest neighbours are listed, so longer bonds may be left out.", "The remaining notes are on the crystal's structure and ground state.", "Without spin–orbit coupling, the gap in r²SCAN of a compound of Pb, Bi or Po can be far wider than the real one, as it is in PbTe and Bi₂Te₃.", "With spin–orbit coupling a gap in r²SCAN is usually too narrow, so it needn't be nearer the real one than the gap without."], "caution": "Some of these results are doubtful; see the notes after them.", "values": {"stable_charges": null, "transition_levels": null, "formation_energy_with_fermi_level_at_valence_band_top_eV": null, "formation_energy_with_fermi_level_in_mid_gap_eV": null}, "structure": {"cell": {"a": 8.947, "c": 5.754}, "sites": [["Bi", "2c", "1/3", "2/3", 0.25], ["B", "6h", 0.3836, 0.0923, 0.25], ["F", "6h", 0.0245, 0.4738, 0.25], ["F", "6h", 0.2123, 0.0115, 0.25], ["F", "12i", 0.2018, 0.7456, 0.5515]], "relaxed_in": "r²SCAN", "starting_structure": "a guess, made by putting other elements into another crystal's structure, and relaxing or resizing it with learned potentials"}, "ground_state": {"method": "r²SCAN", "program": "our DFT code", "energy_above_hull_meV_per_atom": 0, "magnetic_order": "none"}, "notes_on_the_results": {"notes": ["The defect's levels aren't settled, since at a charge of +1 a run didn't finish or didn't settle.", "The study goes on without counting those runs of the defect, so none of the numbers below is settled. That leaves no calculated state at a charge of +1, though one there may be stable. It may lie far lower, so any formation energy below may be far too high, and any charge beyond those that were calculated is a guess. As the Fermi level rises through the gap, the defect's charge goes from 0 to −1. (0/−1) lies 2.90 eV above the valence-band top and 5.05 eV below the conduction-band bottom: its hole traps itself on a single F (one with 1 B neighbour). That comes from the closed shell's own orbital, counted from the band edge, which avoids the self-interaction that spreads such a carrier. This level moves with that edge, so HSE06's shift is no part of its depth.", "At a charge of −1, it has 9 F at 2.20 to 2.39 Å, where Bi had 9 F at 2.39 to 2.42 Å. At a charge of 0 the defect has the trapped hole. 96% of its orbital is on one F. The F's bond to B, of 1.34 Å, lengthens by 0.42 Å.", "Formation energy, not settled: 0.11 eV with the Fermi level in mid-gap (1.18 eV at the valence-band top and −3.87 eV at the conduction-band bottom), under the conditions of growth that favour the defect most, with chemical potentials, counted from the elements at 0 K, of −10.04 eV for Mg and −7.71 eV for Bi, in equilibrium with F₂ gas at 1000 K and 1 bar, solid BF₃ from the Materials Project and solid Mg(BF₄)₂ (structure by analogy). Where the energy is below zero, the defect would form until it had moved the Fermi level.", "At a charge of 0 the defect can capture an electron from the conduction-band bottom, which frees 5.05 eV. Its luminescence isn't settled, since its levels aren't, so these numbers are only for information. The atoms then move, by 5.9 amu^½ Å in mass-weighted distance, and give 2.80 eV to phonons, so the emission peaks at 2.25 eV. Of that relaxation, 0.55 eV is the correction for the cell's size, mostly for the ions' polarisation beyond it. The motion and its forces are only those within the cell. By the forces that set off that motion, the phonons' mean energy is 76 meV, and so the Huang–Rhys factor is 37. That makes the band 1.08 eV wide at half its height in the cold, and 1.14 eV at 300 K. The two states' parabolas cross 0.45 eV up, which is the classical barrier to capture without light. Any error in HSE06's gap passes into these energies.", "At a charge of +1 at least one starting structure didn't settle, or rearranged the whole cell, and is left out."]}, "run_times": {"this_property": ["Our DFT code, HSE06 single point with band energies (32 atoms, 36 k-points, bands at 1 k-point): 1.9 min on 16 vCPUs (AMD EPYC).", "Our DFT code, r²SCAN single point with band energies (32 atoms, 80 k-points, bands at 4 k-points): 8 s on 16 vCPUs (AMD EPYC).", "Our DFT code, r²SCAN DFPT Γ-point phonons, permittivity and Born charges with their ground state (32 atoms, 36 k-points, further k-points of its own for the field's response): 67 s on 16 vCPUs (AMD EPYC).", "pydefect, finite-size charge corrections, 14 runs: 2 to 4 s each on 4 vCPUs, summing to 35 s.", "Its runs, timed or not, include those on the perfect crystal, and any on an element, but not those behind its hull of competing phases."]}}